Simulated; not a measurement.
{"formula": "NaBiMnF6", "space_group": "P-31c", "property": "relaxed structure and formation energy", "method": {"name": "r²SCAN+U (U = 1.7 eV on Mn)", "program": "dft", "known_error": "On oxides and halides with a U in our tests, it missed measured formation enthalpies by 0.03 eV per atom and volumes by 1% on average. Its competing phases and elements may have used any of our builds. Put on one zero, their energies agreed within 0.13 meV per atom in nine of ten, but about one magnetic run in fifty ended in another state."}, "notes": ["A learned potential took the relaxation's first steps, and DFT finished it. No distortion of lower symmetry was looked for, except any that an order of spins or orbitals brings, so the crystal may be unstable against one.", "The values with spin–orbit coupling rest on a further run, with no atom moved and the spins started along c. All the others leave it out. In our tests on four compounds of Pb, formation energies lay 0.12 eV per atom below measured enthalpies on average without the coupling, and 0.03 below with it.", "The hull is built from a list of measured and predicted phases of these elements, in the same method. Most of those were relaxed by a learned potential and then loosely by DFT, which in a few left the potential's cell as it was.", "The energies of the metals with a U, and of O₂, F₂ and Cl₂, each have a shift that is fitted to measured formation enthalpies.", "In our tests on fluorides of Cr and Co, the method favoured the metal's higher valence by about 0.2 eV per metal atom, which bears on the energy above the hull.", "The formation energy is relative to bcc Na, rhombohedral Bi, Mn's fitted energy and F₂'s fitted energy.", "Our list of phases has no other structure of this formula, so none was compared.", "Its gap is called direct or indirect in the zone of the magnetic cell, which is twice as large as the crystal's primitive cell and folds its bands.", "In our tests on five chlorides and bromides, the gap in r²SCAN with a U was up to 1.5 eV too narrow. We have tested no fluoride, whose gap may be several eV too narrow.", "With spin–orbit coupling a gap in r²SCAN+U is usually too narrow, so it needn't be nearer the real one than the gap without.", "r²SCAN+U can choose the wrong magnetic order, or give one to a crystal that really has none."], "caution": "Some of these results are doubtful; see the notes after them.", "values": {"formation_energy_eV_per_atom": -2.794, "energy_above_hull_meV_per_atom": 41, "band_gap_eV": 3.83, "gap_is_direct": false, "least_direct_gap_eV": 3.9, "density_g_per_cm3": 4.99, "volume_Å3_per_atom": 14.82, "magnetic_order": "antiferromagnetic", "kind_of_order_is_decided_in_this_method": true, "net_moment_μB_per_formula_unit": 0.0, "formation_energy_with_spin_orbit_eV_per_atom": -2.727, "band_gap_with_spin_orbit_eV": 3.08, "dimensions_of_bonding": 3, "is_polar": false, "nearest_neighbours_Å": {"Mn–F": 2.12, "Na–F": 2.27, "Bi–F": 2.28}, "neighbours": {"Na": "6 F at 2.27 Å [NaF₆ octahedron, angles 82 to 96°]", "Bi": "6 F at 2.28 Å [BiF₆ octahedron]", "Mn": "6 F at 2.12 Å [MnF₆ octahedron, angles 86 to 93°]", "F": "1 Mn at 2.12 Å, 1 Na at 2.27 Å and 1 Bi at 2.28 Å"}, "shortest_distances_of_other_pairs_Å": {"Na–Mn": 3.22}, "lowest_mixture_of_other_formulas": [{"formula": "NaBiF4", "space_group": "P3", "share_of_atoms": 0.667, "formation_energy_eV_per_atom": -2.777, "structure_is_from": "our own calculations"}, {"formula": "MnF2", "space_group": "P4_2/mnm", "share_of_atoms": 0.333, "formation_energy_eV_per_atom": -2.953, "structure_is_from": "the Materials Project"}], "energy_above_that_mixture_meV_per_atom": 41}, "structure": {"cell": {"a": 5.575, "c": 9.912}, "sites": [["Na", "2c", "1/3", "2/3", 0.25], ["Bi", "2b", 0, 0, 0], ["Mn", "2d", "2/3", "1/3", 0.25], ["F", "12i", 0.0211, 0.3453, 0.6324]], "relaxed_in": "r²SCAN+U (U = 1.7 eV on Mn)", "before_relaxation": {"source": "a calculated one from the Alexandria database", "space_group": "P-31c", "cell": {"a": 5.664, "c": 10.005}, "sites": [["Na", "2c", "1/3", "2/3", 0.25], ["Bi", "2b", 0, 0, 0], ["Mn", "2d", "2/3", "1/3", 0.25], ["F", "12i", 0.0238, 0.3442, 0.6318]]}}, "notes_on_the_results": {"notes": ["Through its 6 F, Na shares edges with 3 Mn, and corners with 6 Bi. Through its 6 F, Bi shares corners with 6 Na and 6 Mn. Through its 6 F, Mn shares edges with 3 Na, and corners with 6 Bi.", "Occupations of the d shells' natural orbitals, out of 1 for each spin, with U = 1.7 eV on Mn: Mn, majority 1.00 × 3, 0.99 × 2 and minority 0.07 × 2, 0.02 × 3.", "Its band edges weren't searched for again with spin–orbit coupling, so its gap with that may be too wide."]}, "run_times": {"relaxation_and_ground_state": ["The learned potential PET-OMat, first guess at the structure, which DFT may not use (18 atoms): 10 s on 4 vCPUs (AMD EPYC).", "r²SCAN+U single point, 4 runs (spin-polarised): from 11 s (18 atoms, 32 k-points, light settings) to 24 s (36 atoms, 16 k-points, light settings) on 4 vCPUs (Intel Xeon), summing to 72 s.", "r²SCAN+U single point, 6 runs (spin-polarised): from 10 s (36 atoms, 16 k-points, light settings) to 29 s (36 atoms, 96 k-points) on 16 vCPUs, summing to 97 s.", "r²SCAN+U relaxation (18 atoms, 48 k-points, spin-polarised, 5 steps): 13 s on 16 vCPUs (Intel Xeon).", "r²SCAN+U single point with band energies, 4 runs (36 atoms, spin-polarised): from 22 s (12 k-points, bands at 14 k-points) to 2.6 min (96 k-points, bands at 20 k-points) on 16 vCPUs, summing to 5.6 min.", "r²SCAN+U+SOC single point with band energies (36 atoms, 12 k-points, bands at 14 k-points): 85 s on 16 vCPUs (Intel Xeon).", "Together these used 2.5 vCPU-hours."]}}